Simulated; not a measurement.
{"formula": "KAlSn2F8", "space_group": "P-1", "property": "spin–orbit splittings at the band edges", "method": {"name": "r²SCAN with spin–orbit coupling", "program": "dft", "known_error": "In our tests on 11 semiconductors with no atom heavier than tellurium, r²SCAN's split-off energies were typically 5% under the measured ones (in Carrier and Wei, arXiv:cond-mat/0403409), while its gaps are usually too narrow, and its spin splittings have had only one test against measurement (Sakano et al., arXiv:1205.3005)."}, "notes": ["The bands, and so the gap, were made self-consistent with spin–orbit coupling, with no atom moved.", "The crystal has an inversion, which with time reversal keeps every level twofold, so no band's spins are split.", "Coordinates of k are in the reciprocal axes of the conventional cell.", "The remaining notes are on the crystal's structure and ground state.", "The gap of a halide in r²SCAN is typically 25 to 35% too narrow, by our tests."], "values": {"r²SCAN_gap_without_the_coupling_eV": 4.32, "r²SCAN_gap_with_the_coupling_eV": 4.29, "valence_top_at": "near k = (−0.19, 0.21, 0.19)", "conduction_bottom_at": "near k = (−0.4, 0.1, 0.54)", "valence_spin_splitting_meV": 0, "valence_spin_splitting_coefficient_α_eV_Å": 0, "conduction_spin_splitting_meV": 0, "conduction_spin_splitting_coefficient_α_eV_Å": 0}, "structure": {"cell": {"a": 5.023, "b": 7.263, "c": 6.052, "alpha": 71.09, "beta": 97.53, "gamma": 75.53}, "sites": [["K", "1d", 0.5, 0, 0], ["Al", "1b", 0, 0, 0.5], ["Sn", "2i", 0.2367, 0.401, 0.2848], ["F", "2i", -0.0399, 0.8133, 0.3774], ["F", "2i", 0.1165, 0.1428, 0.2412], ["F", "2i", 0.3621, 0.8505, 0.6567], ["F", "2i", 0.2296, 0.4472, -0.0817]], "relaxed_in": "r²SCAN", "starting_structure": "a calculated one from the Alexandria database"}, "ground_state": {"method": "r²SCAN", "program": "dft", "energy_above_hull_meV_per_atom": 18, "magnetic_order": "none"}, "notes_on_the_results": {"notes": ["Without the coupling, neither edge is a threefold level that lies clear of the other bands, so no split-off energy is given."]}, "run_times": {"this_property": ["r²SCAN+SOC single point with band energies (12 atoms, 48 k-points, with a search for the band edges over many further k-points): 16 s on 16 vCPUs (Intel Xeon)."]}}